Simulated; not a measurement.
{"formula": "Li4Ta3NbO12", "space_group": "R3", "property": "surface energy and band edges", "of": {"face": "(0 1 -1 5)", "terminations": ["O (out of LiO2), with Ta at 0.75 Å, LiO2 at 0.88 Å, O at 1.35 Å and Nb at 1.60 Å beneath it as cut", "O, with LiO (out of LiO2) at 0.48 Å, Ta at 0.61 Å, O at 0.86 Å, LiO2 at 1.35 Å, Ta at 1.47 Å, O at 1.74 Å, LiO2 at 2.21 Å and Nb at 2.34 Å beneath it as cut"]}, "method": {"name": "r²SCAN on a slab, with HSE06 for the band edges that are marked so", "program": "dft", "known_error": "We haven't tested such a face's values against measurement."}, "notes": ["The cut isn't flat, but goes round some atoms.", "The slab's two sides differ, so its energy and stress are their means, and any pair of numbers is in the order of the terminations.", "The slab is bare and stoichiometric. A learned potential (PET-OMat) chose its cut and starting positions, from which r²SCAN relaxed it, with its middle held. A reconstruction may have been missed.", "The values leave out spin–orbit coupling.", "The remaining notes are on the crystal's structure and ground state.", "In a wide-gap oxide of Ti, V, Nb, Ta, Mo or W, the gap in r²SCAN is typically 0 to 15% below the measured edge of absorption, by our tests."], "caution": "Some of these results are doubtful; see the notes after them.", "values": {"mean_surface_energy_J_per_m2": 1.48, "ionisation_energy_eV": null, "electron_affinity_eV": null, "mean_tensile_surface_stress_averaged_over_directions_N_per_m": -0.8, "outer_atoms_move_out_from_slab_middle_A": [{"O": 0.34}, {"O": 0.29}]}, "structure": {"cell": {"a": 5.136, "c": 27.638}, "sites": [["Li", "3a", 0, 0, 0], ["Li", "3a", 0, 0, 0.2489], ["Li", "3a", 0, 0, 0.4987], ["Li", "3a", 0, 0, 0.7482], ["Ta", "3a", 0, 0, 0.1405], ["Ta", "3a", 0, 0, 0.3905], ["Ta", "3a", 0, 0, 0.8904], ["Nb", "3a", 0, 0, 0.6402], ["O", "9b", 0.0459, 0.7025, 0.3567], ["O", "9b", 0.0469, 0.3439, 0.1067], ["O", "9b", 0.0469, 0.3436, 0.6066], ["O", "9b", 0.0471, 0.703, 0.8567]], "relaxed_in": "r²SCAN", "starting_structure": "an ordered model of a disordered alloy, made by putting other elements into a structure from the Materials Project or the Crystallography Open Database and relaxing it with the learned potential PET-OMat", "slab": {"atoms": 100, "thickness_A": 17.3, "surface_cell": {"a": 5.14, "b": 12.1, "gamma": 77.7}}}, "ground_state": {"method": "r²SCAN", "program": "dft", "energy_above_hull_meV_per_atom": 1, "magnetic_order": "none"}, "notes_on_the_results": {"notes": ["Once relaxed, the slab seems to have an electric field inside, which tilts its levels from one face to the other. So its levels are unreliable, and aren't given as values.", "Relaxing moves O atoms by up to 1.4 Å, so the values are of a face that has rearranged, and may no longer end as it was cut.", "The cut breaks 11.5 Li–O (2.04 to 2.29 Å), 8.2 Ta–O (1.90 to 2.09 Å) and 3.3 Nb–O (1.90 to 2.09 Å) bonds per nm², for the two new faces together."]}, "run_times": {"this_property": ["The learned potential PET-OMat, first guess at the structure, which DFT may not use (20 atoms): 8 s on 4 vCPUs (AMD EPYC).", "The learned potential PET-OMat, screening and relaxations of candidate slabs, 7 runs: from 2.2 min (at most 128 atoms, 1 face) to 15 min (at most 128 atoms, 14 faces) on 16 vCPUs, summing to 43 min.", "r²SCAN single point, 24 runs: from 11 s (60 atoms, 3 k-points, cell with vacuum) to 11 min (160 atoms, 44 k-points, cell with vacuum) on 16 vCPUs (AMD EPYC), summing to 61 min.", "r²SCAN single point, 5 runs (20 atoms): from 17 s (56 k-points) to 25 s (72 k-points) on 4 vCPUs (AMD EPYC), summing to 1.9 min.", "r²SCAN relaxation in a fixed cell, 2 runs (8 k-points, cell with vacuum): 51 s (60 atoms, 9 steps) and 2.2 min (100 atoms, 11 steps) on 16 vCPUs (AMD EPYC).", "r²SCAN single point with band energies (100 atoms, 8 k-points, bands at 22 k-points, cell with vacuum): 1.9 min on 16 vCPUs (AMD EPYC).", "r²SCAN single point with band energies (20 atoms, 32 k-points, bands at 1 k-point): 8 s on 4 vCPUs (AMD EPYC).", "HSE06 single point with band energies (20 atoms, 32 k-points, bands at 4 k-points): 25 s on 16 vCPUs (AMD EPYC).", "HSE06 single point (60 atoms, 3 k-points, cell with vacuum): 6.6 min on 16 vCPUs (AMD EPYC).", "Together these used 31 vCPU-hours.", "These runs were for 7 cuts of its faces together."]}}